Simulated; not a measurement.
{"formula": "Sr3SbAs", "space_group": "Pmmn", "property": "relaxed structure and formation energy", "method": {"name": "r²SCAN+rVV10", "program": "dft", "known_error": "On compounds with a large volume per atom in our tests, it missed measured formation enthalpies by 0.06 eV per atom and volumes by 1.7% on average. Its competing phases and elements may have used one too. Put on one zero, their energies agreed within 0.13 meV per atom in nine of ten, but about one magnetic run in fifty ended in another state."}, "notes": ["A learned potential took the relaxation's first steps, and DFT finished it. No distortion of lower symmetry was looked for, except any that an order of spins or orbitals brings, so the crystal may be unstable against one.", "The values with spin–orbit coupling rest on a further run, with no atom moved. All the others leave it out.", "The hull is built from a list of measured and predicted phases of these elements, in the same method. Most of those were relaxed by a learned potential and then loosely by DFT, which in a few left the potential's cell as it was.", "A label such as Sr1 counts that element's sites, in the structure's order.", "The formation energy is relative to fcc Sr (ferromagnetic in r²SCAN+rVV10, unlike the real metal; the moments lower that metal by about 8 meV per Sr atom), rhombohedral Sb and grey As.", "Without spin–orbit coupling, a narrow gap in r²SCAN+rVV10 of a compound of Sb, Te, Hg or Tl can be too wide as well as too narrow."], "structure": {"origin_choice": 2, "cell": {"a": 4.754, "b": 7.61, "c": 9.713}, "sites": [["Sr", "2a", 0.25, 0.25, 0.0696], ["Sr", "4e", 0.25, 0.0146, 0.6615], ["Sb", "2b", 0.25, 0.75, 0.1514], ["As", "2a", 0.25, 0.25, 0.393]], "relaxed_in": "r²SCAN+rVV10", "before_relaxation": {"source": "a guess, made by putting other elements into another crystal's structure, and relaxing or resizing it with learned potentials", "space_group": "Pmmn", "origin_choice": 2, "cell": {"a": 4.789, "b": 7.642, "c": 9.722}, "sites": [["Sr", "2a", 0.25, 0.25, 0.0667], ["Sr", "4e", 0.25, 0.0142, 0.6615], ["Sb", "2b", 0.25, 0.75, 0.1521], ["As", "2a", 0.25, 0.25, 0.393]]}}, "values": {"formation_energy_eV_per_atom": -1.301, "energy_above_hull_meV_per_atom": 6, "cohesive_energy_eV_per_atom": 3.64, "band_gap_eV": 1.17, "gap_is_direct": false, "least_direct_gap_eV": 1.2, "density_g_per_cm3": 4.34, "volume_Å3_per_atom": 35.14, "magnetic_order": "none", "formation_energy_with_spin_orbit_eV_per_atom": -1.301, "band_gap_with_spin_orbit_eV": 1.11, "least_direct_gap_with_spin_orbit_eV": 1.14, "dimensions_of_bonding": 3, "is_polar": false, "nearest_neighbours_Å": {"Sr–As": 3.14, "Sr–Sb": 3.2}, "neighbours": {"Sr1": "1 As at 3.14 Å and 4 Sb (2 at 3.20 and 2 at 3.89 Å)", "Sr2": "3 As at 3.16 Å and 2 Sb at 3.49 Å [SrAs₃, with angles of 98 and 103°]", "Sb": "8 Sr (2 at 3.20, 4 at 3.49 and 2 at 3.89 Å)", "As": "7 Sr (1 at 3.14 and 6 at 3.16 Å)"}, "shortest_distances_of_other_pairs_Å": {"Sr–Sr": 3.58}, "lowest_mixture_of_other_formulas": [{"formula": "Sr3As2", "space_group": "Pnma", "share_of_atoms": 0.5, "formation_energy_eV_per_atom": -1.357, "structure_is_by_analogy": true}, {"formula": "Sr3Sb2", "space_group": "Pnma", "share_of_atoms": 0.5, "formation_energy_eV_per_atom": -1.257, "structure_is_by_analogy": true}], "energy_above_that_mixture_meV_per_atom": 6}, "notes_on_the_results": {"notes": ["Through its 1 As, Sr1 shares corners with 6 Sr (Sr–As–Sr 80 to 146°). Through its 3 As, Sr2 shares edges with 3 Sr, and corners with 12 Sr (Sr–As–Sr 69 to 161°). That count leaves out Sb.", "Only estimates put some other structures of this formula higher, so one may still be lower. They rest partly on a stored DFT result in the DFT code's r²SCAN, shifted by a fit to the scale of the DFT code's r²SCAN+rVV10, and partly on a structure that a learned potential relaxed, and DFT didn't. The nearest are in space groups P2_1/c and Pm-3m, and are estimated to lie about 25 and 235 meV per atom higher.", "The relaxed crystal is itself among the listed phases, one built by analogy with a form of Ca₃SbAs.", "No moments survive from a start with parallel spins.", "The band gap is indirect, from the zone-boundary point k = (0, 0, 0.5) to Γ. The least direct gap lies at Γ. Here k is in the reciprocal axes of the conventional cell."]}, "run_times": {"relaxation_and_ground_state": ["The learned potential PET-MAD, first guess at the structure, which DFT may not use (10 atoms): 15 s on 4 vCPUs (AMD EPYC).", "r²SCAN+rVV10 single point, 2 runs (10 atoms): 10 s (16 k-points) and 18 s (45 k-points, spin-polarised) on 4 vCPUs (AMD EPYC).", "r²SCAN+rVV10 relaxation, 2 runs (10 atoms): 10 s (108 k-points, 2 steps) and 11 s (45 k-points, 6 steps) on 16 vCPUs (AMD EPYC).", "r²SCAN+rVV10 single point with band energies (10 atoms, 45 k-points, bands at 55 k-points): 9 s on 16 vCPUs (AMD EPYC).", "r²SCAN+rVV10 single point with band energies (10 atoms, 45 k-points, bands at 15 k-points): 20 s on 4 vCPUs (AMD EPYC).", "r²SCAN+rVV10+SOC single point with band energies (10 atoms, 16 k-points, bands at 13 k-points): 11 s on 16 vCPUs (AMD EPYC).", "Together these used 15 vCPU-minutes."]}}